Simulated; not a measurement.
{"material": "amorphous SiO₂/largely crystalline HfO₂ with an oxide layer of 75% La and 25% Ga", "family": "dipole layers between amorphous silica and largely crystalline hafnia", "design": {"dopant": "La", "codopant": "Ga", "share": 25}, "added_cations_1e14_per_cm2": {"Ga": 1.81, "La": 5.44}, "method": "Learned potentials made this structure. NEP89 quenched the two films, and PET-MAD relaxed them, and then, with every mass set to 25 u, melted the middle of the stack at 5000 K, held it at 3200 K for 4.5 ps, cooled it to 1400 K in 9 ps and then to 100 K, and relaxed it. r²SCAN at 500 eV (PAW, Γ point, dipole correction) then relaxed it for up to 12 steps, towards 0.12 eV/Å. Atoms tagged 0 stayed where the potentials put them, and those tagged 2 moved as one body. The undoped stacks' and crystalline oxides' values were calculated beforehand in the DFT code, with the same PAW files. A threshold shift is the vacuum step of a blank, which is the same stack with a layer of HfO₂, less this stack's.", "check_against_measurements": "This method missed its check: for six elements, differences between mean shifts were 0.32 V off, where 0.25 was allowed and predicting no change gives 0.44. That supports a large change's direction, and not its size. The other quantities are unchecked. No measured shift was compared for Ga.", "limits": "There is no silicon channel, gate metal or fixed charge, and the layer was put at the interface by hand. The potentials have no explicit long-range electrostatics. PET-MAD's energies favour large dipoles more than r²SCAN's do, so it probably exaggerates differences between layers. The slab's free faces can set its gap. The melt's height is fixed by an assumed volume for each oxide, which the added thickness mostly repeats.", "note": "This is one small glass. Its step scatters from glass to glass by 0.6 to 1.2 V, depending on the layer, so only the mean of many is a prediction. A state's shares are as the DFT code divides it among the atoms, and another division would give other shares.", "zero_of_the_shifts": "The blank only adds HfO₂ to HfO₂, which should shift nothing, yet its vacuum step lies 0.26 ± 0.05 V from that of the stack with no layer, for an unknown cause. So the zero of these shifts is unsure by about that much, and those from the blank were mostly more negative than the measured ones.", "threshold_shift_of_all_cells_V": {"mean": -0.557, "standard_error": 0.062, "cells": 128, "mean_from_the_stack_with_no_layer": -0.292}, "r2SCAN": {"vacuum_step_hafnia_less_silica_eV": -0.977, "slab_gap_eV": 4.392, "highest_filled_state_shares": {"O": 0.94, "Si": 0.0, "Hf": 0.03, "Ga": 0.01, "La": 0.02}, "lowest_empty_state_shares": {"O": 0.39, "Si": 0.0, "Hf": 0.57, "Ga": 0.0, "La": 0.03}, "threshold_shift_V": -0.573, "largest_force_left_eV_per_angstrom": 0.461, "dopants": {"Ga": {"effective_coordination_number": 4.28, "oxygen_bond_angstrom": 1.901, "share_of_its_oxygens_on_Si": 0.11, "share_of_its_oxygens_on_Hf": 0.78}, "La": {"effective_coordination_number": 5.34, "oxygen_bond_angstrom": 2.422, "share_of_its_oxygens_on_Si": 0.7, "share_of_its_oxygens_on_Hf": 0.37}}, "Si_O_Si_bridges": 41, "oxygens_on_one_Si": 14, "O_O_bonds": 0}, "structure_from_the_learned_potentials": {"cell_angstrom": [10.5, 10.5, 29.0], "elements": "O O Si O O O O O O O Si O O O Si Si O O Si Si O O Si Si O O Si O Si Si O Si Si Si Si Si O Si Si O Si O Si O O O O O Si O O O O O O Si O O O O O O O Si O O Si O O O O O Hf O O Hf O O O O O Hf Hf Hf O Hf O O O O Hf O O O Hf O O Hf Hf O O O O O O O Hf O O O Hf Hf Hf O O O O O O O O Hf O O O Hf Hf Hf O Hf O Hf O O Hf O O O O Hf Hf Hf O O Ga O O O O O O La O O La O La O Ga O La La La O", "tags": "01011101001011010000100101111100011100000000010100001111011111011111100021121221221111222221221111221121121221112112212122112112122221121122122111111111111111111111", "positions_angstrom": [[8.918, 8.432, 8.226], [2.706, 9.97, 12.334], [9.775, 1.052, 6.992], [9.237, 9.552, 10.587], [7.655, 7.839, 10.744], [5.256, 1.759, 11.102], [4.837, 8.443, 7.824], [9.875, 3.431, 15.986], [6.283, 1.078, 8.44], [0.777, 1.049, 6.404], [7.821, 9.403, 11.402], [5.702, 6.305, 5.395], [1.0, 0.1, 10.619], [3.523, 5.489, 11.765], [7.134, 6.383, 6.267], [2.177, 9.54, 10.864], [3.78, 4.45, 5.14], [2.109, 9.531, 5.28], [1.842, 8.138, 6.121], [5.511, 2.351, 7.794], [6.655, 10.202, 10.681], [2.535, 3.349, 7.094], [4.111, 5.93, 5.791], [8.814, 3.276, 10.231], [6.579, 3.515, 7.571], [1.695, 7.993, 10.93], [0.514, 1.342, 9.739], [5.877, 6.002, 12.379], [0.537, 6.953, 11.38], [9.013, 8.141, 9.776], [4.159, 5.885, 7.415], [8.142, 3.76, 7.293], [2.794, 3.078, 8.663], [8.825, 10.386, 14.196], [2.35, 4.531, 11.192], [8.781, 4.576, 15.603], [8.94, 2.442, 6.692], [2.239, 0.499, 5.978], [9.228, 8.556, 6.635], [8.087, 7.658, 5.866], [5.133, 6.892, 8.258], [8.111, 5.044, 6.268], [3.501, 2.99, 5.829], [4.367, 2.756, 8.862], [4.866, 2.257, 6.32], [9.4, 5.106, 14.153], [2.849, 6.98, 5.472], [4.927, 6.687, 9.852], [3.508, 9.333, 8.153], [3.264, 0.193, 7.259], [6.653, 6.576, 7.81], [2.259, 8.384, 7.69], [10.211, 7.346, 12.68], [1.014, 5.403, 11.558], [2.443, 4.361, 9.586], [3.534, 8.858, 13.278], [0.204, 7.961, 6.178], [10.288, 2.551, 10.548], [7.744, 2.087, 10.295], [2.678, 4.516, 18.098], [4.346, 8.027, 12.106], [10.483, 10.337, 18.287], [8.663, 4.085, 8.804], [6.4, 1.205, 10.137], [3.336, 9.661, 9.724], [2.274, 3.136, 11.98], [4.709, 6.578, 11.468], [1.88, 1.856, 9.097], [7.911, 9.505, 12.992], [9.102, 10.183, 6.383], [2.8, 1.732, 5.047], [9.939, 0.973, 8.612], [10.399, 7.933, 23.526], [5.256, 10.297, 20.305], [4.896, 4.838, 16.697], [6.899, 2.686, 23.529], [0.02, 4.934, 18.267], [1.652, 3.979, 23.901], [3.399, 1.21, 22.139], [6.836, 10.2, 18.171], [10.397, 9.185, 21.943], [3.399, 2.684, 23.527], [5.275, 1.06, 18.591], [0.002, 8.909, 19.762], [8.617, 10.367, 20.205], [8.726, 6.305, 18.47], [8.649, 1.54, 23.953], [3.399, 6.461, 22.141], [6.9, 6.46, 22.141], [8.648, 9.229, 23.901], [8.649, 5.348, 22.428], [8.73, 7.763, 20.013], [10.4, 6.463, 22.137], [1.648, 1.538, 23.951], [1.28, 3.761, 16.632], [5.356, 1.658, 16.662], [7.17, 7.637, 18.017], [0.06, 3.782, 19.901], [3.399, 7.934, 23.528], [5.149, 1.538, 23.952], [1.641, 10.321, 20.279], [5.239, 7.401, 16.009], [10.398, 1.212, 22.14], [1.755, 2.544, 19.905], [8.866, 5.984, 16.421], [5.15, 6.788, 23.953], [5.391, 6.542, 17.786], [6.898, 9.184, 21.944], [10.398, 3.935, 21.946], [2.63, 7.822, 14.114], [6.947, 8.84, 19.775], [8.675, 0.824, 18.464], [6.9, 7.933, 23.528], [10.461, 7.535, 18.112], [1.715, 1.976, 17.233], [5.145, 3.979, 23.901], [8.646, 3.98, 23.903], [1.72, 7.843, 19.937], [6.899, 1.211, 22.141], [4.841, 2.633, 19.676], [8.651, 6.788, 23.953], [5.149, 0.098, 22.428], [9.716, 2.343, 18.97], [1.662, 5.204, 20.326], [3.399, 3.934, 21.943], [3.298, 3.878, 19.856], [6.705, 3.899, 19.818], [1.648, 0.099, 22.425], [5.056, 5.071, 20.267], [5.149, 5.349, 22.428], [5.148, 9.228, 23.901], [8.648, 0.099, 22.428], [6.899, 3.933, 21.945], [3.46, 7.339, 18.175], [3.501, 8.888, 19.754], [1.647, 9.229, 23.899], [7.134, 2.16, 18.899], [8.661, 4.878, 20.228], [3.399, 9.183, 21.944], [10.399, 2.684, 23.529], [1.686, 6.376, 18.403], [1.648, 5.349, 22.428], [1.648, 6.788, 23.953], [7.69, 0.304, 15.268], [1.653, 0.942, 18.725], [3.482, 10.44, 18.395], [7.34, 3.938, 15.397], [1.68, 6.003, 16.32], [5.263, 7.793, 19.738], [6.966, 5.14, 18.322], [10.005, 6.917, 10.094], [0.218, 7.341, 15.083], [1.898, 3.762, 14.755], [4.768, 3.42, 14.296], [8.067, 6.078, 12.516], [4.462, 9.922, 14.071], [0.075, 3.122, 13.285], [9.583, 1.123, 13.503], [5.687, 3.326, 15.9], [8.729, 4.212, 11.514], [4.047, 1.813, 12.971], [5.907, 9.63, 15.869], [3.723, 5.611, 14.837], [9.758, 9.283, 14.892]]}, "structure_after_r2SCAN": {"cell_angstrom": [10.5, 10.5, 29.0], "elements": "O O Si O O O O O O O Si O O O Si Si O O Si Si O O Si Si O O Si O Si Si O Si Si Si Si Si O Si Si O Si O Si O O O O O Si O O O O O O Si O O O O O O O Si O O Si O O O O O Hf O O Hf O O O O O Hf Hf Hf O Hf O O O O Hf O O O Hf O O Hf Hf O O O O O O O Hf O O O Hf Hf Hf O O O O O O O O Hf O O O Hf Hf Hf O Hf O Hf O O Hf O O O O Hf Hf Hf O O Ga O O O O O O La O O La O La O Ga O La La La O", "tags": "01011101001011010000100101111100011100000000010100001111011111011111100021121221221111222221221111221121121221112112212122112112122221121122122111111111111111111111", "positions_angstrom": [[8.918, 8.432, 8.226], [2.771, 9.976, 12.364], [9.775, 1.052, 6.992], [9.377, 9.484, 10.619], [7.77, 7.81, 10.868], [5.19, 1.584, 11.065], [4.837, 8.443, 7.824], [10.351, 3.189, 15.65], [6.283, 1.078, 8.44], [0.777, 1.049, 6.404], [8.004, 9.381, 11.508], [5.702, 6.305, 5.395], [1.043, 0.179, 10.678], [3.644, 5.544, 11.706], [7.134, 6.383, 6.267], [2.194, 9.574, 10.895], [3.78, 4.45, 5.14], [2.109, 9.531, 5.28], [1.842, 8.138, 6.121], [5.511, 2.351, 7.794], [6.874, 10.227, 10.777], [2.535, 3.349, 7.094], [4.111, 5.93, 5.791], [8.777, 3.31, 10.231], [6.579, 3.515, 7.571], [1.688, 8.037, 10.965], [0.509, 1.354, 9.735], [5.896, 6.168, 12.511], [0.547, 6.931, 11.299], [9.053, 8.1, 9.779], [4.159, 5.885, 7.415], [8.142, 3.76, 7.293], [2.794, 3.078, 8.663], [9.447, 10.364, 14.117], [2.492, 4.612, 11.052], [9.343, 4.403, 15.299], [8.94, 2.442, 6.692], [2.239, 0.499, 5.978], [9.228, 8.556, 6.635], [8.087, 7.658, 5.866], [5.133, 6.892, 8.258], [8.111, 5.044, 6.268], [3.501, 2.99, 5.829], [4.367, 2.756, 8.862], [4.866, 2.257, 6.32], [10.006, 5.006, 13.912], [2.849, 6.98, 5.472], [5.051, 6.637, 9.836], [3.508, 9.333, 8.153], [3.264, 0.193, 7.259], [6.653, 6.576, 7.81], [2.259, 8.384, 7.69], [10.172, 7.265, 12.582], [1.139, 5.422, 11.482], [2.503, 4.468, 9.449], [3.749, 8.885, 13.16], [0.204, 7.961, 6.178], [10.256, 2.575, 10.508], [7.674, 2.165, 10.329], [3.241, 4.175, 17.619], [4.45, 8.158, 11.867], [11.067, 10.036, 17.785], [8.663, 4.085, 8.804], [6.416, 1.16, 10.153], [3.312, 9.674, 9.715], [2.465, 3.149, 11.692], [4.818, 6.651, 11.432], [1.854, 1.884, 9.078], [8.13, 9.528, 13.145], [9.102, 10.183, 6.383], [2.8, 1.732, 5.047], [9.939, 0.973, 8.612], [11.0, 7.615, 23.053], [5.839, 10.026, 19.842], [5.504, 4.672, 16.381], [7.5, 2.367, 23.056], [0.603, 4.632, 17.871], [2.253, 3.66, 23.428], [4.0, 0.892, 21.666], [7.316, 9.879, 17.678], [10.998, 8.866, 21.47], [4.0, 2.366, 23.054], [5.845, 0.767, 18.118], [0.568, 8.65, 19.293], [9.194, 10.037, 19.627], [9.346, 6.0, 18.172], [9.25, 1.221, 23.48], [4.0, 6.143, 21.668], [7.501, 6.142, 21.668], [9.248, 8.91, 23.428], [9.25, 5.03, 21.955], [9.361, 7.442, 19.662], [11.001, 6.144, 21.664], [2.249, 1.219, 23.478], [1.818, 3.423, 16.232], [5.923, 1.462, 16.174], [7.842, 7.362, 17.674], [0.64, 3.39, 19.435], [4.0, 7.616, 23.055], [5.75, 1.22, 23.479], [2.232, 10.019, 19.806], [5.943, 7.276, 15.652], [10.999, 0.893, 21.667], [2.363, 2.214, 19.408], [9.379, 5.794, 16.119], [5.75, 6.47, 23.48], [6.056, 6.334, 17.448], [7.499, 8.865, 21.471], [10.999, 3.617, 21.473], [3.007, 7.756, 14.028], [7.577, 8.595, 19.334], [9.225, 0.53, 17.751], [7.501, 7.615, 23.055], [11.052, 7.248, 17.672], [2.258, 1.614, 16.721], [5.746, 3.66, 23.428], [9.246, 3.662, 23.43], [2.304, 7.55, 19.484], [7.5, 0.893, 21.668], [5.454, 2.337, 19.225], [9.252, 6.469, 23.48], [5.75, -0.221, 21.955], [10.282, 2.022, 18.422], [2.271, 4.877, 19.859], [4.0, 3.616, 21.47], [3.899, 3.571, 19.381], [7.296, 3.56, 19.353], [2.249, -0.22, 21.952], [5.65, 4.774, 19.779], [5.75, 5.03, 21.956], [5.749, 8.91, 23.428], [9.248, -0.219, 21.955], [7.5, 3.615, 21.472], [4.051, 7.01, 17.722], [4.079, 8.591, 19.288], [2.248, 8.91, 23.426], [7.718, 1.847, 18.367], [9.261, 4.525, 19.799], [4.0, 8.864, 21.471], [11.0, 2.366, 23.056], [2.273, 6.063, 17.998], [2.249, 5.03, 21.956], [2.249, 6.47, 23.48], [8.694, 0.198, 15.557], [2.238, 0.608, 18.228], [4.068, 10.141, 17.916], [7.871, 3.888, 14.928], [2.185, 5.677, 15.895], [5.856, 7.53, 19.291], [7.585, 4.859, 17.922], [10.097, 6.9, 9.966], [0.697, 7.216, 14.921], [2.428, 3.323, 14.373], [5.293, 3.428, 13.964], [8.129, 5.951, 12.778], [4.756, 9.896, 13.919], [0.383, 3.063, 12.979], [9.837, 1.108, 13.21], [6.247, 3.187, 15.52], [8.734, 4.304, 11.468], [4.086, 1.837, 13.03], [6.546, 9.471, 15.336], [4.244, 5.546, 14.594], [10.58, 9.3, 14.453]]}, "run_times": ["melt and quench of 2 cells with the learned potential PET-MAD, 64 runs (164 atoms): 2,234 to 7,259 s each on 4 vCPUs (AMD EPYC, Intel Xeon).", "r²SCAN relaxation, 128 runs (164 atoms): 120 to 1,363 s each on 16 vCPUs (AMD EPYC, Intel Xeon).", "HSE06 single point, 4 runs (164 atoms): 431 to 812 s each on 16 vCPUs (AMD EPYC, Intel Xeon)."]}